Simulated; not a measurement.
{"formula": "Mg6IrZn5", "space_group": "P2/m", "property": "plasma frequency and Fermi velocity", "method": {"name": "r²SCAN", "program": "The DFT code and BoltzTraP2 26.3.1", "known_error": "In our tests on 28 metals, its plasma frequencies missed the measured ones by 13% in the median and were mostly too high, most of all in the magnets Fe and FeSn, at 1.7 and 2.6 times the measured."}, "notes": ["BoltzTraP2 interpolated the bands from 5863 irreducible k-points. The sums over the Fermi surface are at 300 K, without spin–orbit coupling. The plasma frequency is Drude's, unscreened. All electrons are taken to have one mean free path λ, which isn't calculated. Correlations that make electrons heavier are left out."], "values": {"plasma_frequency_eV": 5.36, "rms_fermi_velocity_1e5_m_per_s": 8.25, "resistivity_times_mean_free_path_1e-16_ohm_m2": 14.9, "lowest_plasma_frequency_eV": 4.13, "highest_plasma_frequency_eV": 5.88, "resistivity_times_mean_free_path_along_best_axis_1e-16_ohm_m2": 12.3, "resistivity_times_mean_free_path_along_worst_axis_1e-16_ohm_m2": 23.2}, "structure": {"cell": {"a": 4.785, "b": 6.018, "c": 7.242, "beta": 106.54}, "sites": [["Mg", "2i", 0, 0.2408, 0], ["Mg", "4o", 0.2656, 0.2437, 0.6747], ["Ir", "1d", 0.5, 0, 0], ["Zn", "1e", 0.5, 0.5, 0], ["Zn", "2m", 0.2608, 0, 0.329], ["Zn", "2n", 0.2506, 0.5, 0.3452]], "relaxed_in": "r²SCAN", "starting_structure": "a calculated one from the Alexandria database"}, "ground_state": {"method": "r²SCAN", "program": "dft", "energy_above_hull_meV_per_atom": 73, "magnetic_order": "none"}, "notes_on_the_results": {"notes": ["The plasma frequency is 5.88 eV at 6° from the normal to the bc plane, 5.87 along b and 4.13 at 6° from c, with a root mean square of 5.36. On their own k-mesh, these sums have 0.27 states per eV and atom at the Fermi level.", "The resistivity times λ is 12.3 × 10⁻¹⁶ Ω m² at 4° from the normal to the bc plane, 13.0 along b and 23.2 at 4° from c, with a harmonic mean of 14.9."]}, "run_times": {"this_property": ["r²SCAN single point with band energies, 11 runs (12 atoms, 240 k-points): from 10 s (bands at 108 k-points) to 48 s (bands at 2,144 k-points) on 16 vCPUs (AMD EPYC), summing to 4.6 min.", "BoltzTraP2, band interpolation and Boltzmann transport, 4 runs (12 atoms, 6 bands): from 8 s (108 irreducible k-points) to 26 s (2,144 irreducible k-points) on 4 vCPUs (Intel Xeon), summing to 58 s.", "BoltzTraP2, band interpolation and Boltzmann transport (12 atoms, 6 bands, 5,863 irreducible k-points): 2.9 min on 32 vCPUs (AMD EPYC).", "Together these used 2.9 vCPU-hours."]}}